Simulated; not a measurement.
{"formula": "Zr4CuAl2", "space_group": "I4mm", "property": "orbital make-up of the electronic states", "method": {"name": "r²SCAN, with Löwdin's projections of the states", "program": "our DFT code", "known_error": "In our tests on 61 crystals, our DFT code and VASP agreed within 0.05 eV on a centre and 1 point on a share nine times in ten, but another choice of orbitals often changes a share by 10 to 60% of itself, and typically moves a centre by 0.1 eV, or by 0.3 for an early metal's d and 0.7 for a metal's p."}, "notes": ["Our DFT code projects the states on free atoms' orbitals, made orthogonal by Löwdin's method, and our own script averages over energy, so counts and shares are approximate.", "A shell's centre is the mean energy of the middle 80% of its filled states, over all its element's atoms, and its marks are the means around their 10% and 90% points. Its count includes its share of the bonds, so a formally empty shell has one too.", "Energies are from the Fermi level, and states are counted down to −12 eV, or −17 for Zr 4d and Al 3p. A shell may have gaps between its marks, so its centre is a mean and needn't be a level. Weight in a distant band can pull a mark far out, and the centre too.", "Densities of states are of both spins, and are converged to about 5%, except beside narrow peaks and in dips. Those at the Fermi level are averaged over about 0.1 eV, so beside a steep edge they take in its tail.", "The rest of the states lies in shells that aren't named, such as most elements' outer s, or in no orbital, as between the atoms. Most metals' empty p shells aren't projected on, so their neighbours' counts and shares take in part of that weight."], "values": {"filled_shells": {"Zr 4d": {"electrons_per_atom": 3.2, "centre_eV": -1.72, "lower_mark_eV": -4.3, "upper_mark_eV": -0.3}, "Cu 3d": {"electrons_per_atom": 9.6, "centre_eV": -3.47, "lower_mark_eV": -4.0, "upper_mark_eV": -2.5}, "Al 3p": {"electrons_per_atom": 2.2, "centre_eV": -2.71, "lower_mark_eV": -5.9, "upper_mark_eV": -0.9}}, "states_at_the_fermi_level_per_eV_per_atom": 0.67, "mean_states_per_eV_per_atom_in_ranges_from_the_fermi_level": {"−1.5 to 0 eV": 0.8, "−0.3 to 0 eV": 0.66, "0 to 0.3 eV": 0.72, "0 to 1.5 eV": 0.71}, "shares_at_the_fermi_level_percent": {"Zr 4d": 77, "Al 3p": 10, "Cu 3d": 2, "the rest": 11}, "states_at_the_fermi_level_per_eV_per_atom_of_its_element": {"Zr 4d": 0.89, "Cu 3d": 0.1, "Al 3p": 0.23}}, "structure": {"cell": {"a": 3.077, "c": 28.434}, "sites": [["Zr", "2a", 0, 0, 0], ["Zr", "2a", 0, 0, 0.1279], ["Zr", "2a", 0, 0, 0.2708], ["Zr", "2a", 0, 0, 0.4173], ["Cu", "2a", 0, 0, 0.5635], ["Al", "2a", 0, 0, 0.6986], ["Al", "2a", 0, 0, 0.8435]], "relaxed_in": "r²SCAN", "starting_structure": "a calculated one from the Alexandria database"}, "ground_state": {"method": "r²SCAN", "program": "our DFT code", "energy_above_hull_meV_per_atom": 83, "magnetic_order": "none"}, "notes_on_the_results": {"notes": ["Within 1.5 eV of the Fermi level the density of states, per eV and atom and averaged over about 0.1 eV, is highest (1.08) at −1.05 eV. Within 1.5 eV of the Fermi level it is lowest (0.46) at +1.45 eV."]}, "run_times": {"this_property": ["Our DFT code, r²SCAN single point with density of states (7 atoms, 12×12×12 k-mesh, 21×21×21 k-mesh for the density of states): 64 s on 16 vCPUs (AMD EPYC)."]}}